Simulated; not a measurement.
{"formula": "Fe(C4H4N8)(SCN)2·2H2O", "space_group": "P-1", "property": "phonon spectrum", "method": {"name": "harmonic phonons by finite displacements in r²SCAN+rVV10", "program": "The DFT code for the forces and phonopy 4.13 for the interpolation, with our own scripts for the force constants and sums", "known_error": "In our tests of r²SCAN on insulators without moments, the highest optical frequency at Γ, without any longitudinal shift, was typically 1.3% from the measured one (91 crystals) and the entropy at 298 K 1.2% (62), with nine in ten within about 6 and 4%, but one soft polar mode was 30% too low."}, "notes": ["The force constants are from frozen waves at 8 distinct wavevectors, on a superlattice that is at least 11 Å across.", "The LO–TO splitting is from Born charges and ε∞ found by perturbation theory with r²SCAN.", "The optical frequencies at Γ are without the shift of the longitudinal modes.", "The sums over the modes are given whether or not the crystal survives to each temperature, and leave out anharmonicity and thermal expansion.", "An instability between the calculated wavevectors could be missed, as could a weak one to a uniform strain.", "The Debye temperature is that of a Debye spectrum with the same mean frequency, and can lie far from the usual one, which rests on the sound waves.", "The dispersion's lines are in the reciprocal axes of the conventional cell, and run from Γ up to the wave that doubles the primitive cell. A point with * is interpolated, which is least sure for the lowest branches, and can make a real mode imaginary. At ζ = 0 the longitudinal modes have their shift for that direction.", "Wavevectors q are in the reciprocal axes of the conventional cell."], "caution": "Some of these results are doubtful; see the notes after them.", "values": {"has_imaginary_modes": false, "highest_frequency_cm-1": 3414, "optical_frequencies_at_gamma_cm-1": [60, 80, 110, 116, 125, 133, 134, 139, 147, 148, 169, 207, 239, 239, 254, 257, 265, 270, 280, 285, 298, 303, 334, 350, 370, 414, 419, 431, 438, 465, 469, 474, 489, 501, 569, 594, 608, 626, 643, 688, 699, 722, 813, 818, 820, 824, 827, 834, 881, 884, 890, 907, 916, 989, 991, 1010, 1037, 1071, 1081, 1182, 1196, 1207, 1212, 1337, 1352, 1379, 1400, 1467, 1516, 1522, 1528, 1540, 1669, 1672, 2142, 2145, 3223, 3227, 3228, 3228, 3271, 3271, 3399, 3405], "highest_longitudinal_frequency_at_gamma_cm-1": 3414, "frequencies_at_zone_boundary_cm-1": {"q = (0, 0, 1/2)": [36, 41, 59, 77, 90, 94, 116, 123, 141, 146, 150, 159, 179, 186, 199, 208, 212, 240, 258, 269, 272, 279, 282, 296, 296, 333, 357, 366, 399, 419, 427, 464, 466, 470, 473, 488, 502, 568, 600, 601, 631, 640, 687, 701, 722, 812, 819, 820, 824, 828, 832, 882, 883, 889, 911, 914, 988, 992, 1022, 1030, 1077, 1080, 1184, 1202, 1204, 1212, 1338, 1352, 1379, 1401, 1466, 1515, 1527, 1527, 1539, 1669, 1675, 2144, 2144, 3224, 3228, 3228, 3233, 3271, 3271, 3405, 3407], "q = (0, 1/2, 1/2)": [37, 47, 68, 72, 78, 103, 105, 107, 112, 134, 142, 146, 152, 169, 206, 238, 241, 258, 258, 268, 272, 280, 285, 296, 304, 334, 351, 369, 415, 416, 432, 439, 466, 469, 474, 488, 504, 568, 599, 600, 633, 644, 687, 699, 723, 815, 821, 821, 822, 833, 834, 879, 885, 900, 900, 918, 990, 991, 1011, 1037, 1073, 1081, 1187, 1197, 1205, 1213, 1337, 1352, 1379, 1400, 1466, 1516, 1523, 1526, 1540, 1670, 1673, 2142, 2145, 3225, 3228, 3228, 3229, 3271, 3271, 3404, 3404], "q = (0, 1/2, 0)": [44, 58, 62, 72, 83, 96, 118, 127, 137, 137, 158, 158, 172, 175, 195, 206, 216, 240, 256, 270, 272, 286, 288, 298, 298, 327, 355, 365, 402, 416, 429, 466, 467, 469, 471, 489, 506, 570, 591, 610, 628, 645, 686, 700, 722, 815, 819, 822, 822, 833, 835, 881, 885, 897, 901, 916, 989, 991, 1021, 1032, 1072, 1082, 1186, 1201, 1203, 1212, 1338, 1350, 1379, 1401, 1465, 1516, 1526, 1527, 1539, 1670, 1672, 2144, 2144, 3224, 3226, 3228, 3229, 3271, 3271, 3402, 3402], "q = (1/2, 1/2, 1/2)": [46, 54, 79, 81, 91, 98, 101, 116, 116, 120, 127, 144, 156, 168, 205, 233, 240, 243, 262, 266, 272, 278, 286, 291, 300, 323, 350, 371, 414, 416, 438, 441, 466, 471, 474, 488, 506, 567, 594, 618, 637, 648, 684, 697, 721, 800, 808, 824, 824, 834, 836, 887, 891, 893, 910, 918, 990, 992, 1010, 1037, 1064, 1078, 1183, 1197, 1211, 1214, 1336, 1351, 1378, 1399, 1466, 1515, 1525, 1525, 1540, 1672, 1675, 2147, 2148, 3224, 3228, 3228, 3237, 3271, 3272, 3399, 3409], "q = (1/2, 0, 0)": [53, 63, 71, 80, 93, 101, 106, 110, 114, 127, 127, 143, 154, 172, 213, 232, 236, 243, 258, 261, 274, 277, 284, 291, 300, 327, 351, 370, 414, 416, 436, 441, 467, 471, 474, 487, 510, 568, 601, 610, 630, 654, 685, 697, 721, 802, 804, 822, 826, 834, 840, 877, 890, 891, 916, 918, 990, 992, 1010, 1037, 1064, 1076, 1183, 1196, 1209, 1214, 1337, 1351, 1379, 1399, 1468, 1515, 1524, 1528, 1542, 1671, 1674, 2147, 2150, 3221, 3228, 3228, 3247, 3271, 3273, 3402, 3408], "q = (1/2, 0, 1/2)": [59, 67, 77, 77, 84, 98, 112, 116, 124, 140, 160, 164, 174, 179, 195, 206, 216, 234, 250, 258, 268, 281, 284, 296, 298, 326, 353, 366, 404, 418, 430, 458, 468, 472, 473, 489, 514, 565, 596, 614, 640, 646, 685, 698, 720, 802, 803, 821, 824, 834, 839, 875, 891, 893, 908, 922, 990, 991, 1023, 1029, 1064, 1076, 1183, 1198, 1206, 1215, 1337, 1350, 1379, 1401, 1466, 1515, 1526, 1526, 1540, 1671, 1676, 2146, 2150, 3222, 3228, 3228, 3238, 3271, 3272, 3402, 3407], "q = (1/2, 1/2, 0)": [61, 62, 67, 89, 100, 101, 111, 121, 124, 126, 151, 163, 170, 177, 193, 202, 226, 234, 256, 261, 270, 281, 286, 290, 293, 325, 352, 365, 404, 420, 430, 458, 469, 473, 474, 487, 510, 568, 598, 615, 633, 652, 684, 697, 721, 801, 807, 823, 825, 834, 835, 889, 892, 892, 906, 916, 989, 992, 1023, 1029, 1066, 1077, 1182, 1198, 1208, 1214, 1337, 1350, 1379, 1401, 1465, 1515, 1525, 1525, 1539, 1672, 1673, 2146, 2149, 3225, 3228, 3229, 3233, 3272, 3272, 3401, 3406]}, "dispersion_cm-1": {"(ζ, 0, 0)": {"ζ = 0": [0, 0, 0, 60, 80, 110, 117, 125, 133, 135, 142, 148, 150, 169, 207, 239, 240, 254, 257, 265, 270, 280, 285, 297, 303, 336, 350, 370, 414, 419, 431, 438, 465, 469, 473, 489, 506, 569, 594, 609, 626, 646, 688, 699, 722, 813, 819, 820, 826, 828, 834, 881, 884, 893, 907, 916, 989, 992, 1010, 1037, 1072, 1081, 1183, 1197, 1207, 1212, 1338, 1352, 1379, 1400, 1467, 1516, 1522, 1528, 1540, 1669, 1674, 2145, 2147, 3223, 3228, 3228, 3249, 3271, 3272, 3405, 3406], "ζ = 1/4*": [30, 41, 64, 76, 82, 94, 115, 120, 132, 133, 137, 138, 151, 167, 210, 233, 244, 248, 258, 263, 270, 275, 286, 296, 301, 332, 351, 370, 413, 421, 433, 438, 467, 469, 474, 489, 508, 568, 598, 610, 628, 649, 687, 698, 721, 807, 810, 820, 826, 834, 835, 881, 887, 889, 910, 919, 989, 992, 1010, 1037, 1068, 1079, 1183, 1196, 1208, 1213, 1337, 1352, 1379, 1400, 1467, 1516, 1523, 1528, 1541, 1670, 1674, 2146, 2149, 3222, 3228, 3228, 3248, 3271, 3272, 3403, 3407], "ζ = 1/2": [53, 63, 71, 80, 93, 101, 106, 110, 114, 127, 127, 143, 154, 172, 213, 232, 236, 243, 258, 261, 274, 277, 284, 291, 300, 327, 351, 370, 414, 416, 436, 441, 467, 471, 474, 487, 510, 568, 601, 610, 630, 654, 685, 697, 721, 802, 804, 822, 826, 834, 840, 877, 890, 891, 916, 918, 990, 992, 1010, 1037, 1064, 1076, 1183, 1196, 1209, 1214, 1337, 1351, 1379, 1399, 1468, 1515, 1524, 1528, 1542, 1671, 1674, 2147, 2150, 3221, 3228, 3228, 3247, 3271, 3273, 3402, 3408]}, "(0, ζ, 0)": {"ζ = 0": [0, 0, 0, 60, 80, 110, 119, 125, 133, 135, 142, 147, 148, 169, 207, 239, 239, 254, 257, 266, 270, 280, 285, 297, 303, 334, 350, 371, 415, 419, 432, 438, 465, 469, 473, 489, 502, 573, 594, 609, 626, 643, 688, 699, 722, 813, 818, 820, 824, 833, 834, 881, 884, 893, 907, 916, 989, 991, 1012, 1037, 1074, 1081, 1183, 1202, 1207, 1212, 1338, 1352, 1379, 1400, 1467, 1516, 1526, 1528, 1540, 1669, 1672, 2142, 2145, 3223, 3227, 3228, 3229, 3271, 3271, 3399, 3405], "ζ = 1/4*": [28, 34, 65, 68, 85, 102, 110, 128, 134, 138, 141, 149, 155, 183, 194, 229, 233, 243, 258, 266, 274, 280, 290, 297, 301, 330, 354, 367, 405, 418, 430, 455, 466, 469, 473, 489, 504, 572, 592, 610, 627, 644, 687, 700, 722, 814, 819, 820, 823, 833, 835, 881, 884, 894, 905, 916, 989, 991, 1016, 1035, 1073, 1082, 1184, 1202, 1205, 1212, 1338, 1351, 1379, 1401, 1466, 1516, 1525, 1528, 1539, 1669, 1672, 2142, 2145, 3224, 3227, 3228, 3229, 3271, 3271, 3400, 3404], "ζ = 1/2": [44, 58, 62, 72, 83, 96, 118, 127, 137, 137, 158, 158, 172, 175, 195, 206, 216, 240, 256, 270, 272, 286, 288, 298, 298, 327, 355, 365, 402, 416, 429, 466, 467, 469, 471, 489, 506, 570, 591, 610, 628, 645, 686, 700, 722, 815, 819, 822, 822, 833, 835, 881, 885, 897, 901, 916, 989, 991, 1021, 1032, 1072, 1082, 1186, 1201, 1203, 1212, 1338, 1350, 1379, 1401, 1465, 1516, 1526, 1527, 1539, 1670, 1672, 2144, 2144, 3224, 3226, 3228, 3229, 3271, 3271, 3402, 3402]}, "(0, 0, ζ)": {"ζ = 0": [0, 0, 0, 60, 80, 110, 117, 125, 134, 135, 142, 148, 148, 169, 207, 239, 239, 254, 257, 265, 272, 280, 286, 297, 303, 334, 350, 371, 414, 419, 431, 438, 465, 469, 473, 489, 501, 569, 594, 612, 626, 643, 688, 699, 722, 813, 819, 820, 824, 827, 834, 881, 884, 891, 907, 916, 989, 991, 1012, 1037, 1076, 1081, 1183, 1202, 1207, 1212, 1339, 1352, 1379, 1400, 1467, 1516, 1526, 1528, 1540, 1669, 1674, 2142, 2145, 3223, 3228, 3228, 3233, 3271, 3271, 3405, 3406], "ζ = 1/4*": [20, 33, 52, 69, 91, 105, 111, 115, 139, 142, 147, 149, 154, 181, 202, 229, 235, 242, 258, 265, 273, 280, 287, 295, 298, 335, 354, 369, 402, 420, 429, 454, 466, 468, 474, 489, 502, 568, 597, 606, 629, 642, 687, 700, 722, 813, 819, 820, 824, 827, 833, 881, 883, 890, 909, 916, 989, 992, 1016, 1035, 1076, 1081, 1183, 1202, 1206, 1212, 1338, 1352, 1379, 1400, 1466, 1516, 1525, 1528, 1539, 1669, 1674, 2142, 2145, 3224, 3228, 3228, 3233, 3271, 3271, 3405, 3407], "ζ = 1/2": [36, 41, 59, 77, 90, 94, 116, 123, 141, 146, 150, 159, 179, 186, 199, 208, 212, 240, 258, 269, 272, 279, 282, 296, 296, 333, 357, 366, 399, 419, 427, 464, 466, 470, 473, 488, 502, 568, 600, 601, 631, 640, 687, 701, 722, 812, 819, 820, 824, 828, 832, 882, 883, 889, 911, 914, 988, 992, 1022, 1030, 1077, 1080, 1184, 1202, 1204, 1212, 1338, 1352, 1379, 1401, 1466, 1515, 1527, 1527, 1539, 1669, 1675, 2144, 2144, 3224, 3228, 3228, 3233, 3271, 3271, 3405, 3407]}}, "density_of_states": {"bin_width_cm-1": 200, "percent_of_modes": [17, 15, 13, 7, 15, 7, 6, 6, 2, 0, 2, 0, 0, 0, 0, 0, 7, 2]}, "mean_frequency_cm-1": 943, "mean_frequency_by_element_cm-1": {"Fe": 326, "C": 842, "O": 454, "N": 730, "H": 1663, "S": 233}, "debye_temperature_of_the_mean_frequency_K": 1809, "widest_gap_cm-1": 1071, "branch_groups": [{"branches": 25, "range_cm-1": [0, 304], "kinetic_energy_percent": {"N": 37, "S": 20, "C": 20, "O": 15}}, {"branches": 1, "range_cm-1": [323, 336], "kinetic_energy_percent": {"N": 43, "O": 21, "C": 21}}, {"branches": 1, "range_cm-1": [350, 357], "kinetic_energy_percent": {"N": 82}}, {"branches": 1, "range_cm-1": [364, 372], "kinetic_energy_percent": {"Fe": 47, "C": 26, "N": 16}}, {"branches": 7, "range_cm-1": [399, 476], "kinetic_energy_percent": {"C": 33, "N": 32, "O": 16, "Fe": 12}}, {"branches": 1, "range_cm-1": [487, 490], "kinetic_energy_percent": {"N": 46, "C": 44}}, {"branches": 1, "range_cm-1": [501, 514], "kinetic_energy_percent": {"Fe": 40, "O": 25, "N": 19, "C": 12}}, {"branches": 1, "range_cm-1": [565, 575], "kinetic_energy_percent": {"N": 61, "C": 21, "H": 17}}, {"branches": 2, "range_cm-1": [591, 618], "kinetic_energy_percent": {"H": 76, "N": 15}}, {"branches": 2, "range_cm-1": [626, 654], "kinetic_energy_percent": {"N": 38, "H": 36, "C": 25}}, {"branches": 1, "range_cm-1": [684, 688], "kinetic_energy_percent": {"N": 74, "C": 18}}, {"branches": 1, "range_cm-1": [697, 701], "kinetic_energy_percent": {"N": 76, "C": 14}}, {"branches": 1, "range_cm-1": [720, 723], "kinetic_energy_percent": {"N": 81, "C": 13}}, {"branches": 6, "range_cm-1": [800, 840], "kinetic_energy_percent": {"H": 54, "C": 18, "N": 15, "S": 12}}, {"branches": 5, "range_cm-1": [875, 922], "kinetic_energy_percent": {"H": 70, "N": 17}}, {"branches": 2, "range_cm-1": [988, 992], "kinetic_energy_percent": {"N": 72, "C": 20}}, {"branches": 2, "range_cm-1": [1010, 1038], "kinetic_energy_percent": {"N": 80, "H": 12}}, {"branches": 2, "range_cm-1": [1064, 1082], "kinetic_energy_percent": {"C": 56, "H": 35}}, {"branches": 1, "range_cm-1": [1182, 1187], "kinetic_energy_percent": {"N": 52, "H": 40}}, {"branches": 3, "range_cm-1": [1196, 1216], "kinetic_energy_percent": {"H": 56, "N": 32, "C": 12}}, {"branches": 1, "range_cm-1": [1336, 1340], "kinetic_energy_percent": {"N": 59, "C": 29, "H": 12}}, {"branches": 1, "range_cm-1": [1350, 1352], "kinetic_energy_percent": {"N": 72, "C": 18}}, {"branches": 1, "range_cm-1": [1378, 1379], "kinetic_energy_percent": {"N": 65, "C": 33}}, {"branches": 1, "range_cm-1": [1399, 1402], "kinetic_energy_percent": {"N": 74, "C": 24}}, {"branches": 1, "range_cm-1": [1464, 1468], "kinetic_energy_percent": {"N": 88, "C": 11}}, {"branches": 3, "range_cm-1": [1515, 1530], "kinetic_energy_percent": {"C": 47, "N": 42, "H": 11}}, {"branches": 1, "range_cm-1": [1539, 1542], "kinetic_energy_percent": {"C": 54, "N": 32, "H": 15}}, {"branches": 2, "range_cm-1": [1669, 1677], "kinetic_energy_percent": {"H": 93}}, {"branches": 2, "range_cm-1": [2142, 2150], "kinetic_energy_percent": {"C": 59, "N": 41}}, {"branches": 4, "range_cm-1": [3221, 3252], "kinetic_energy_percent": {"H": 92}}, {"branches": 2, "range_cm-1": [3271, 3273], "kinetic_energy_percent": {"H": 91}}, {"branches": 2, "range_cm-1": [3399, 3414], "kinetic_energy_percent": {"H": 94}}], "zero_point_energy_meV_per_atom": 175.4, "vibrational_free_energy_meV_per_atom": {"50 K": 175, "100 K": 174, "200 K": 168, "298 K": 158, "600 K": 104, "1000 K": -9}, "vibrational_entropy_J_per_K_mol_atoms": {"50 K": 1.1, "100 K": 3.4, "200 K": 7.9, "298 K": 11.9, "600 K": 22.1, "1000 K": 31.8}, "isochoric_heat_capacity_J_per_K_mol_atoms": {"50 K": 2.1, "100 K": 4.7, "200 K": 8.6, "298 K": 11.6, "600 K": 17.3, "1000 K": 20.6}, "isochoric_specific_heat_at_298_K_J_per_g_K": 0.907, "mean_on_site_force_constant_N_per_m": {"Fe": 451, "C": 830, "O": 573, "N": 662, "H": 240, "S": 217}, "rms_displacement_along_one_axis_at_298_K_Å": {"Fe": 0.108, "C": 0.131, "O": 0.137, "N": 0.126, "H": 0.191, "S": 0.154}, "rms_displacement_along_one_axis_at_0_K_Å": {"Fe": 0.042, "C": 0.065, "O": 0.069, "N": 0.062, "H": 0.137, "S": 0.066}, "rms_displacement_by_axis_at_298_K_Å": {"Fe": {"a": 0.102, "b": 0.109, "c": 0.097}, "C": {"a": 0.118, "b": 0.134, "c": 0.122}, "O": {"a": 0.124, "b": 0.142, "c": 0.141}, "N": {"a": 0.119, "b": 0.128, "c": 0.115}, "H": {"a": 0.164, "b": 0.204, "c": 0.181}, "S": {"a": 0.131, "b": 0.177, "c": 0.139}}}, "structure": {"cell": {"a": 5.861, "b": 6.671, "c": 8.668, "alpha": 84.17, "beta": 82.53, "gamma": 70.99}, "sites": [["Fe", "1a", 0, 0, 0], ["C", "2i", 0.0681, 0.7643, 0.7222], ["C", "2i", 0.2396, 0.3575, 0.2497], ["C", "2i", 0.3174, 0.1649, 0.7449], ["O", "2i", 0.3054, 0.7701, 0.041], ["N", "2i", 0.0369, 0.353, 0.3462], ["N", "2i", 0.0559, 0.5608, 0.5139], ["N", "2i", 0.0624, 0.1729, 0.1467], ["N", "2i", 0.1742, 0.1158, 0.835], ["N", "2i", 0.2575, 0.249, 0.1295], ["H", "2i", 0.2295, 0.7998, 0.6717], ["H", "2i", 0.3614, 0.4392, 0.2735], ["H", "2i", 0.3279, 0.764, 0.1518], ["H", "2i", 0.4574, 0.7881, 0.9863], ["S", "2i", 0.4784, 0.7643, 0.3735]], "relaxed_in": "r²SCAN+rVV10", "starting_structure": "a measured one from the Crystallography Open Database"}, "ground_state": {"method": "r²SCAN+rVV10", "program": "dft", "energy_above_hull_meV_per_atom": 336, "magnetic_order": "none", "kind_of_order_is_decided_in_this_method": false}, "notes_on_the_results": {"notes": ["The zone's boundary is listed only where a wave doubles the cell. The softest mode there has 36% of its kinetic energy on N, 25% on Fe, 15% on C and 14% on O.", "The displacements are rough, since they rest on long waves that slide layers, chains or molecules past one another.", "The remaining notes are on the crystal's structure and ground state.", "Its volume ends 8% smaller than in the measured structure from which it began. The calculation leaves out thermal and zero-point expansion.", "An atom of Fe has a shortest bond of 1.90 Å, against 2.11 in the starting structure. So it may have ended in a lower spin state than the real crystal's, and then the structure, moments and gap aren't the real one's.", "With one of its ions in another spin state, the crystal lies about as low, and the real one may be in that state.", "At its size, the gap in r²SCAN+rVV10 is typically 20 to 40% too narrow, by our tests, and can be under half the real one."]}, "run_times": {"this_property": ["r²SCAN+rVV10 single point, 406 runs: from 16 s (29 atoms, 192 k-points) to 3.1 min (58 atoms, 96 k-points) on 16 vCPUs, summing to 7.6 h.", "r²SCAN DFPT permittivity and Born charges with their ground state (29 atoms, 140 k-points, further k-points of its own for the field's response): 20 s on 16 vCPUs (AMD EPYC).", "phonopy, phonon spectrum and thermal properties from given force constants (29 atoms): 20 s on 4 vCPUs (AMD EPYC).", "phonopy, phonon density of states from given force constants (29 atoms): 8 s on 4 vCPUs (AMD EPYC).", "phonopy, phonon dispersion from given force constants (29 atoms): 3 s on 4 vCPUs (AMD EPYC).", "Together these used 122 vCPU-hours."]}}